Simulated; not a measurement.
{"formula": "LaPtZn", "space_group": "P-6m2", "property": "optical response and colour of a metal", "method": {"name": "r²SCAN", "program": "dft", "known_error": "In our tests on 21 metals, its reflectance near 633 nm missed the measured one by 4 percentage points in the median, but by 19 to 28 in copper, TiN and AuAl₂, and in an earlier test by 38 in VN."}, "notes": ["The spectrum is that of independent particles, without local fields or spin–orbit coupling. The free electrons' damping isn't calculated, but taken as 0.1 eV. The transitions between bands are smeared by 0.1 eV, and their lifetimes, which would smooth peaks and dips, are left out.", "A reflectance is a flat surface's at normal incidence, and the colour is that of its mirror reflection in daylight. They and ε are means over polarisations. The film is free-standing and has that mean ε, and the sunlight is AM1.5G. The sphere is far smaller than the wavelength, and a value for a range is a mean over photon energy.", "r²SCAN misplaces the f levels of La, so the transitions from or to them are unreliable.", "The lowest plasmon is taken as the first energy at which ε₁ rises through zero with an ε₂ under 2, or under 5 if that zero is sharp. The strongest peak of energy loss can lie far higher. Over 8 eV ε₁ often grazes zero, so the plasmon can be many eV wide, and another zero could have counted. Its energy hasn't been tested against measurement."], "caution": "The crystal's structure or ground state is in some doubt; see the notes after the results.", "values": {"unscreened_plasma_energy_of_free_electrons_eV": 4.64, "least_unscreened_plasma_energy_over_polarisations_eV": 4.13, "polarisation_of_plasmon_and_onset": "across c", "lowest_plasmon_eV": 11.91, "interband_onset_eV": null, "reflectance_percent": {"450 nm": 47, "550 nm": 49, "633 nm": 64, "650 nm": 66}, "permittivity_at_633_nm": {"ε1": -9.8, "ε2": 11}, "interband_ε2": {"0.5 eV": 48, "0.75 eV": 46, "1 eV": 54, "1.25 eV": 31, "1.5 eV": 23, "2 eV": 9.9, "3 eV": 9.8, "5 eV": 4.4}, "plasmonic_quality_−ε1/ε2_at_633_nm": 0.9, "colour_CIELAB": {"L*": 77, "a*": 9, "b*": 5, "C*": 11}, "sunlight_absorbed_by_an_opaque_piece_percent": 37, "daylight_through_a_10_nm_film_percent": 42, "width_of_hyperbolic_range_eV": 0.0, "absorption_of_a_small_sphere_in_water_um2_per_um3": {"400 to 700 nm": 24, "700 to 1350 nm": 4.7}, "mean_interband_ε2_from_800_to_2500_nm": 40}, "structure": {"cell": {"a": 4.432, "c": 3.958}, "sites": [["La", "1a", 0, 0, 0], ["Pt", "1d", "1/3", "2/3", 0.5], ["Zn", "1f", "2/3", "1/3", 0.5]], "relaxed_in": "r²SCAN", "starting_structure": "a calculated one from the Alexandria database"}, "ground_state": {"method": "r²SCAN", "program": "dft", "energy_above_hull_meV_per_atom": 33, "magnetic_order": "none"}, "notes_on_the_results": {"notes": ["The free electrons' plasma energy is 4.64 eV (4.9 across c and 4.1 along c). The plasmon is given for light polarised across c, where the crystal conducts best. That polarisation's ε₁ first rises through zero at 3.25 eV, but with an ε₂ of 7.4 that is too damped to count as a plasmon. The lowest zero that is sharp, or has little loss, is the plasmon at 11.91 eV.", "Up to 8 eV, the mean ε₂ of the transitions between bands has local peaks of 55 at 0.4 eV, 56 at 0.9 eV, 11 at 2.7 eV and 5.6 at 6.4 eV. For light polarised across c, the ε₂ of the transitions between bands is already over 1 at 0.3 eV, the lowest energy that is looked at, so no onset is given. A clear window, in which it stays under 1 just above the plasmon, is looked for only where the plasmon lies under 5 eV.", "At 633 nm, by axis, ε is −13 + 12i across c and −3.2 + 8.3i along c. Depending on the polarisation, it reflects 72% across c and 49% along c, a contrast of 22 points by the unrounded values.", "The absorption of a small sphere of it in water has no strong, clear peak between 0.5 and 5 eV, but rises to 106 μm² per μm³ by 5 eV. The sphere's plasmon needs ε₁ near −3.5 and a small ε₂.", "From 2.16 eV to 3.07 eV, ε₁ is negative for one polarisation and positive for another, and that is the widest of several such stretches. But to count as hyperbolic it has to be larger in size than ε₂ in both, and no such range is 0.05 eV wide. Within that stretch it comes nearest at 2.33 eV, where ε is −4.9 + 9.1i across c and 3.6 + 6.5i along c.", "The remaining notes are on the crystal's structure and ground state.", "The crystal lies 33 meV per atom above another structure of this formula, one built by analogy with a form of CePtZn, in space group Pnma."]}, "run_times": {"this_property": ["r²SCAN single point with independent-particle optics (3 atoms, 1,100 k-points, 59 bands, k·p interpolation between the k-points): 15 s on 4 vCPUs (AMD EPYC)."]}}